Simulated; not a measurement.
{"formula": "TaRh3Zn2", "space_group": "Cmmm", "property": "plasma frequency and Fermi velocity", "method": {"name": "r²SCAN", "program": "The DFT code and BoltzTraP2 26.3.1", "known_error": "In our tests on 28 metals, its plasma frequencies missed the measured ones by 13% in the median and were mostly too high, most of all in the magnets Fe and FeSn, at 1.7 and 2.6 times the measured."}, "notes": ["BoltzTraP2 interpolated the bands from 9872 irreducible k-points. The sums over the Fermi surface are at 300 K, without spin–orbit coupling. The plasma frequency is Drude's, unscreened. All electrons are taken to have one mean free path λ, which isn't calculated. Correlations that make electrons heavier are left out."], "structure": {"cell": {"a": 4.342, "b": 13.01, "c": 6.024}, "sites": [["Ta", "4i", 0, 0.1586, 0], ["Rh", "4k", 0, 0, 0.2591], ["Rh", "8n", 0, 0.3318, 0.2484], ["Zn", "2b", 0.5, 0, 0], ["Zn", "2c", 0.5, 0, 0.5], ["Zn", "4j", 0, 0.1694, 0.5]], "relaxed_in": "r²SCAN", "starting_structure": "a calculated one from the Alexandria database"}, "values": {"plasma_frequency_eV": 2.57, "rms_fermi_velocity_1e5_m_per_s": 3.51, "resistivity_times_mean_free_path_1e-16_ohm_m2": 29.8, "lowest_plasma_frequency_eV": 2.26, "highest_plasma_frequency_eV": 2.74, "resistivity_times_mean_free_path_along_best_axis_1e-16_ohm_m2": 26.7, "resistivity_times_mean_free_path_along_worst_axis_1e-16_ohm_m2": 36.1}, "ground_state": {"method": "r²SCAN", "program": "dft", "energy_above_hull_meV_per_atom": 7, "magnetic_order": "none"}, "notes_on_the_results": {"notes": ["The plasma frequency is 2.74 eV along b, 2.68 along a and 2.26 along c, with a root mean square of 2.57. On their own k-mesh, these sums have 0.29 states per eV and atom at the Fermi level.", "The resistivity times λ is 26.7 × 10⁻¹⁶ Ω m² along b, 28.1 along a and 36.1 along c, with a harmonic mean of 29.8."]}, "run_times": {"this_property": ["r²SCAN single point with band energies, 23 runs (12 atoms, 270 k-points): from 10 s (bands at 88 k-points) to 38 s (bands at 1,097 k-points) on 16 vCPUs (AMD EPYC), summing to 9.8 min.", "BoltzTraP2, band interpolation and Boltzmann transport, 4 runs (12 atoms, 5 bands): from 4 s (88 irreducible k-points) to 12 s (1,296 irreducible k-points) on 4 vCPUs (AMD EPYC), summing to 27 s.", "BoltzTraP2, band interpolation and Boltzmann transport, 2 runs (12 atoms, 5 bands): 35 s (3,531 irreducible k-points) and 5.2 min (9,872 irreducible k-points) on 32 vCPUs.", "Together these used 5.7 vCPU-hours."]}}